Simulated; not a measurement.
{"formula": "MgSiAsP", "space_group": "Cc", "property": "Seebeck coefficient against doping and temperature", "of": {"carriers": "electrons"}, "method": {"name": "Boltzmann equation at a constant relaxation time, on HSE06's bands with spin–orbit coupling, as our own script fitted them to its levels and r²SCAN's", "program": "The DFT code and BoltzTraP2 26.3.1"}, "notes": ["BoltzTraP2 interpolated the bands from 473 k-points that symmetry leaves distinct, and misses further points near the edges by about 1 meV.", "Each mass is that of one parabolic band with as many electrons and the same conductivity or Seebeck coefficient.", "The values without an axis are for grains of all orientations side by side. In so low a symmetry the axes are the conductivity's principal ones, which are found anew at each doping and temperature.", "While one sign of carrier conducts, the coefficient depends on how the relaxation time changes with energy, and not on its length. The second set of values has scattering in proportion to the density of states, which in doped crystals missed measurements by more, nearly always falling short, and sometimes had the wrong sign.", "Doping only moves the Fermi level in the static crystal's bands, which is crude at 10²¹ per cm³. Phonon drag and polarons are left out, and whether the crystal can be so doped or so heated isn't calculated.", "The remaining notes are on the crystal's structure and ground state.", "The gap in r²SCAN is typically 20 to 30% too narrow, by our tests."], "caution": "Some of these results are doubtful; see the notes after them.", "values": {"net_doping_per_cm3": [1e+18, 1e+19, 1e+20, 1e+21], "seebeck_coefficient_microvolt_per_K": {"300 K": [-356, -171, -50, null], "600 K": [-450, -257, -106, null], "900 K": [-519, -324, -164, null]}, "seebeck_coefficient_with_scattering_by_density_of_states_microvolt_per_K": {"300 K": [-306, -130, -26, null], "600 K": [-395, -204, -50, null], "900 K": [-446, -251, -77, null]}, "seebeck_coefficient_by_axis_microvolt_per_K": {"best conducting": {"300 K": [-355, -170, -49, null], "600 K": [-447, -254, -104, null], "900 K": [-514, -320, -176, null]}, "second": {"300 K": [-355, -170, -49, null], "600 K": [-447, -254, -103, null], "900 K": [-514, -319, -158, null]}, "third": {"300 K": [-358, -173, -52, null], "600 K": [-454, -262, -113, null], "900 K": [-529, -335, -157, null]}}, "conductivity_over_relaxation_time_1e18_per_ohm_m_s": {"300 K": [0.08, 0.79, 7.3, null], "600 K": [0.077, 0.77, 7.2, null], "900 K": [0.074, 0.73, 7.0, null]}, "conductivity_over_relaxation_time_by_axis_1e18_per_ohm_m_s": {"best conducting": {"300 K": [0.084, 0.83, 7.4, null], "600 K": [0.08, 0.79, 7.2, null], "900 K": [0.075, 0.75, 7.1, null]}, "second": {"300 K": [0.084, 0.83, 7.4, null], "600 K": [0.08, 0.79, 7.2, null], "900 K": [0.075, 0.74, 6.9, null]}, "third": {"300 K": [0.073, 0.73, 7.1, null], "600 K": [0.073, 0.72, 7.1, null], "900 K": [0.072, 0.72, 6.9, null]}}, "undoped_seebeck_coefficient_microvolt_per_K": {"900 K": -416}, "undoped_seebeck_coefficient_with_scattering_by_density_of_states_microvolt_per_K": {"900 K": -886}, "undoped_seebeck_coefficient_by_axis_microvolt_per_K": {"best conducting": {"900 K": -362}, "second": {"900 K": -451}, "third": {"900 K": -437}}, "undoped_conductivity_over_relaxation_time_1e18_per_ohm_m_s": {"900 K": 4.4e-05}, "undoped_conductivity_over_relaxation_time_by_axis_1e18_per_ohm_m_s": {"best conducting": {"900 K": 4.5e-05}, "second": {"900 K": 4.4e-05}, "third": {"900 K": 4.3e-05}}, "undoped_carriers_of_each_sign_per_cm3": {"900 K": 420000000000000.0}, "fermi_level_above_the_conduction_band_bottom_eV": {"300 K": [-0.04, 0.03, 0.21, null], "600 K": [-0.14, -0.01, 0.2, null], "900 K": [-0.26, -0.07, 0.17, null]}, "conductivity_mass_in_electron_masses": {"300 K": [0.35, 0.35, 0.39, null], "600 K": [0.36, 0.37, 0.39, null], "900 K": [0.38, 0.38, 0.41, null]}, "seebeck_mass_in_electron_masses": {"300 K": [0.34, 0.34, 0.36, null], "600 K": [0.36, 0.36, 0.42, null], "900 K": [0.41, 0.41, 0.5, null]}, "highest_power_factor_over_relaxation_time_1e10_W_per_m_K2_s": {"300 K": 5.6, "600 K": 20, "900 K": 39}, "doping_at_that_power_factor_per_cm3": {"300 K": 5e+20, "600 K": 7e+20, "900 K": 8e+20}, "seebeck_coefficient_at_that_power_factor_microvolt_per_K": {"300 K": -42, "600 K": -70, "900 K": -94}, "with_a_coefficient_of_at_least_100_microvolt_per_K": {"highest_power_factor_over_relaxation_time_1e10_W_per_m_K2_s": {"300 K": 2.4, "600 K": 8.5, "900 K": 38}, "doping_at_that_power_factor_per_cm3": {"300 K": 2e+19, "600 K": 1e+20, "900 K": 6e+20}, "seebeck_coefficient_at_that_power_factor_microvolt_per_K": {"300 K": -134, "600 K": -101, "900 K": -101}}, "gap_of_these_bands_eV": 1.85}, "structure": {"cell": {"a": 8.232, "b": 8.232, "c": 6.594, "beta": 127.78}, "sites": [["Mg", "4a", 0, 0.1317, 0], ["Si", "4a", 0.0118, 0.3802, 0.4996], ["As", "4a", 0.1519, 0.1429, 0.7494], ["P", "4a", 0.1127, 0.3969, 0.2502]], "relaxed_in": "r²SCAN", "starting_structure": "a calculated one from the Open Quantum Materials Database"}, "ground_state": {"method": "r²SCAN", "program": "dft", "energy_above_hull_meV_per_atom": 2, "magnetic_order": "none"}, "notes_on_the_results": {"notes": ["The bands are r²SCAN's, corrected by a fit to HSE06's own levels at 58 k-points. Near the edges the fit misses a point that is left out of it by about 1 meV, on average.", "The bands have a gap of 1.85 eV, against a gap of 1.52 eV in r²SCAN with spin–orbit coupling.", "Within 0.3 eV of their bottom, the conduction bands have minima at Γ (one valley).", "The undoped values hang on the gap, and the coefficient above all on the assumption that electrons and holes have the same relaxation time. At 900 K they hold only for a perfect crystal, since a real one's defects can outnumber so few carriers. At 900 K the coefficient can be tens of μV/K off, since the sums count no state over 18 kT from the Fermi level. At 300 and 600 K the gap is too wide for the sums to give them.", "A null Seebeck coefficient at one doping is where the Fermi level would lie over 0.5 eV beyond the gap, which wasn't calculated.", "The highest power factor is sought among the dopings of 10¹⁷ to 10²¹ per cm³ that give the coefficient the carriers' own sign, and leave the Fermi level within 0.5 eV of the gap. At 600 and 900 K it is still rising at one of those limits. At 300, 600 and 900 K its coefficient is under 100 μV/K in size, so the carriers' own conduction of heat would leave a poor thermoelectric."], "on_the_method": {"known_error": "In our only tests with gaps over 1 eV in r²SCAN, on three oxides and TiCoSb, whose gaps reach 2.2 eV, it fell short of all 14 measured coefficients, typically by a third."}}, "run_times": {"this_property": ["r²SCAN+SOC single point with band energies, 8 runs (8 atoms, 60 k-points): from 8 s (bands at 4 k-points) to 30 s (bands at 107 k-points) on 16 vCPUs (AMD EPYC), summing to 2.5 min.", "Gaussian-process model of a hybrid's correction to the bands, 3 runs: 3 to 5 s each on 4 vCPUs (Intel Xeon), summing to 12 s.", "HSE06+SOC single point with band energies, 2 runs (8 atoms, 32 k-points, light settings): 2.5 min (bands at 20 k-points) and 3.4 min (bands at 25 k-points) on 16 vCPUs (AMD EPYC).", "BoltzTraP2, band interpolation and Boltzmann transport (8 atoms, 16 bands, 473 irreducible k-points): 45 s on 4 vCPUs (Intel Xeon).", "BoltzTraP2, band interpolation and search for valleys (8 atoms, 16 bands, 473 irreducible k-points): 35 s on 4 vCPUs (Intel Xeon).", "Together these used 2.4 vCPU-hours."]}}